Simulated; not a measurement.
{"formula": "C12H20N12Na2NiO18", "space_group": "P-1", "property": "spin–orbit splittings at the band edges", "method": {"name": "r²SCAN with spin–orbit coupling", "program": "dft", "known_error": "In our tests on 11 semiconductors with no atom heavier than tellurium, r²SCAN's split-off energies were typically 5% under the measured ones (in Carrier and Wei, arXiv:cond-mat/0403409), while its gaps are usually too narrow, and its spin splittings have had only one test against measurement (Sakano et al., arXiv:1205.3005)."}, "notes": ["The bands, and so the gap, were made self-consistent with spin–orbit coupling, with no atom moved.", "The crystal has an inversion, which with time reversal keeps every level twofold, so no band's spins are split.", "Coordinates of k are in the reciprocal axes of the conventional cell.", "The remaining notes are on the crystal's structure and ground state.", "The gap in r²SCAN+rVV10 is typically 20 to 30% too narrow, by our tests."], "values": {"r²SCAN_gap_without_the_coupling_eV": 1.96, "r²SCAN_gap_with_the_coupling_eV": 1.93, "valence_top_at": "near k = (0.42, −0.17, 0.08)", "conduction_bottom_at": "Γ", "valence_spin_splitting_meV": 0, "valence_spin_splitting_coefficient_α_eV_Å": 0, "conduction_spin_splitting_meV": 0, "conduction_spin_splitting_coefficient_α_eV_Å": 0}, "structure": {"cell": {"a": 6.524, "b": 10.262, "c": 10.309, "alpha": 61.71, "beta": 82.42, "gamma": 72.71}, "sites": [["Na", "2i", 0.2372, 0.4718, 0.5978], ["Ni", "1a", 0, 0, 0], ["C", "2i", 0.0512, 0.6715, 0.8033], ["C", "2i", 0.1061, 0.0825, 0.1978], ["C", "2i", 0.1017, 0.7121, 0.0087], ["C", "2i", 0.3221, 0.9352, 0.6095], ["C", "2i", 0.4722, 0.2684, 0.1882], ["C", "2i", 0.4846, 0.6935, 0.6043], ["O", "2i", 0.0025, 0.3264, 0.6055], ["O", "2i", 0.0847, 0.5886, 0.7438], ["O", "2i", 0.1838, 0.6596, 0.1312], ["O", "2i", 0.2173, 0.9482, 0.2624], ["O", "2i", 0.2073, 0.0695, 0.5438], ["O", "2i", 0.2716, 0.0042, 0.9207], ["O", "2i", 0.3961, 0.3272, 0.0616], ["O", "2i", 0.4211, 0.2515, 0.8221], ["O", "2i", 0.4858, 0.3891, 0.4556], ["N", "2i", 0.0147, 0.1396, 0.0642], ["N", "2i", 0.0665, 0.1782, 0.2622], ["N", "2i", 0.1296, 0.6209, 0.9406], ["N", "2i", 0.361, 0.8415, 0.5426], ["N", "2i", 0.4066, 0.878, 0.7443], ["N", "2i", 0.4309, 0.3569, 0.2607], ["H", "2i", 0.0663, 0.7003, 0.2992], ["H", "2i", 0.0643, 0.2303, 0.6003], ["H", "2i", 0.1244, 0.135, 0.3682], ["H", "2i", 0.2276, 0.5091, 0.9903], ["H", "2i", 0.314, 0.1007, 0.8869], ["H", "2i", 0.3, 0.8841, 0.4379], ["H", "2i", 0.3223, 0.9629, 0.8461], ["H", "2i", 0.3378, 0.4698, 0.2103], ["H", "2i", 0.435, 0.2695, 0.905], ["H", "2i", 0.4343, 0.8007, 0.1937]], "relaxed_in": "r²SCAN+rVV10", "starting_structure": "a measured one from the Crystallography Open Database"}, "ground_state": {"method": "r²SCAN+rVV10", "program": "dft", "energy_above_hull_meV_per_atom": 21, "magnetic_order": "none"}, "notes_on_the_results": {"notes": ["Without the coupling, neither edge is a threefold level that lies clear of the other bands, so no split-off energy is given.", "The remaining notes are on the crystal's structure and ground state.", "Its volume ends 7% smaller than in the measured structure from which it began. The calculation leaves out thermal and zero-point expansion."]}, "run_times": {"this_property": ["r²SCAN single point, 2 runs (65 atoms): 11 s (24 k-points) and 26 s (80 k-points) on 16 vCPUs (AMD EPYC).", "r²SCAN single point with band energies, 2 runs (65 atoms, 24 k-points): 20 s (bands at 22 k-points) and 25 s (bands at 53 k-points) on 16 vCPUs (AMD EPYC).", "r²SCAN+SOC single point with band energies (65 atoms, 24 k-points, with a search for the band edges over many further k-points): 31 s on 16 vCPUs (AMD EPYC).", "Together these used 30 vCPU-minutes."]}}